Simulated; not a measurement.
{"formula": "C16H12Ca3N2O16", "space_group": "P-1", "property": "orbital make-up of the electronic states", "method": {"name": "r²SCAN+rVV10, with Löwdin's projections of the states", "program": "our DFT code", "known_error": "In our tests on 61 crystals, our DFT code and VASP agreed within 0.05 eV on a centre and 1 point on a share nine times in ten, but another choice of orbitals often changes a share by 10 to 60% of itself, and typically moves a centre by 0.1 eV, or by 0.3 for an early metal's d and 0.7 for a metal's p."}, "notes": ["Our DFT code projects the states on free atoms' orbitals, made orthogonal by Löwdin's method, and our own script averages over energy, so counts and shares are approximate.", "A shell's centre is the mean energy of the middle 80% of its filled states, over all its element's atoms, and its marks are the means around their 10% and 90% points. Its count includes its share of the bonds, so a formally empty shell has one too.", "Energies are from the valence-band top, and states are counted down to −12 eV. A shell may have gaps between its marks, so its centre is a mean and needn't be a level. Weight in a distant band can pull a mark far out, and the centre too.", "The shares of the highest filled and the lowest empty state are means over any states that are degenerate with them. Those within 0.3 eV can differ, since a flatter band nearby can outweigh that state.", "The rest of the states lies in shells that aren't named, such as most elements' outer s, or in no orbital, as between the atoms. Most metals' empty p shells aren't projected on, so their neighbours' counts and shares take in part of that weight.", "The empty d shell of Ca is projected on for the shares, and not for the counts.", "The d shell of Ca is wide enough to take in part of the neighbours' states, so its weight in the filled states can be too high.", "The remaining notes are on the crystal's structure and ground state.", "The gap in r²SCAN+rVV10 is typically 20 to 30% too narrow, by our tests."], "caution": "Some of these results are doubtful; see the notes after them.", "structure": {"cell": {"a": 6.642, "b": 8.604, "c": 10.002, "alpha": 108.58, "beta": 99.48, "gamma": 98.48}, "sites": [["Ca", "1a", 0, 0, 0], ["Ca", "2i", 0.4442, 0.4418, 0.6706], ["C", "2i", 0.0754, 0.6053, 0.3471], ["C", "2i", 0.1562, 0.7916, 0.4182], ["C", "2i", 0.1711, 0.8707, 0.5655], ["C", "2i", 0.2168, 0.8868, 0.3365], ["C", "2i", 0.2556, 0.0418, 0.6266], ["C", "2i", 0.291, 0.0589, 0.4066], ["C", "2i", 0.2855, 0.139, 0.7856], ["C", "2i", 0.3501, 0.1754, 0.328], ["O", "2i", 0.0855, 0.7365, 0.9418], ["O", "2i", 0.0962, 0.4571, 0.6363], ["O", "2i", 0.1901, 0.5265, 0.2737], ["O", "2i", 0.2139, 0.0639, 0.8614], ["O", "2i", 0.2991, 0.1169, 0.192], ["O", "2i", 0.3819, 0.2905, 0.8301], ["O", "2i", 0.4464, 0.3234, 0.4046], ["O", "2i", 0.4666, 0.6621, 0.8919], ["N", "2i", 0.315, 0.133, 0.5487], ["H", "2i", 0.0198, 0.3563, 0.1326], ["H", "2i", 0.1228, 0.8003, 0.6317], ["H", "2i", 0.2196, 0.7135, 0.9212], ["H", "2i", 0.2057, 0.8284, 0.2214], ["H", "2i", 0.4459, 0.2418, 0.1185], ["H", "2i", 0.4724, 0.3369, 0.0106]], "relaxed_in": "r²SCAN+rVV10", "starting_structure": "a measured one from the Crystallography Open Database"}, "values": {"filled_shells": {"C 2p": {"electrons_per_atom": 2.4, "centre_eV": -5.06, "lower_mark_eV": -10.2, "upper_mark_eV": -0.8}, "O 2p": {"electrons_per_atom": 4.8, "centre_eV": -2.79, "lower_mark_eV": -6.6, "upper_mark_eV": -0.4}, "N 2p": {"electrons_per_atom": 3.6, "centre_eV": -3.51, "lower_mark_eV": -8.7, "upper_mark_eV": -0.7}, "H 1s": {"electrons_per_atom": 0.5, "centre_eV": -5.86, "lower_mark_eV": -8.4, "upper_mark_eV": -3.2}}, "shares_within_0.3_eV_of_the_valence_band_top_percent": {"O 2p": 74, "C 2p": 16, "N 2p": 4, "Ca 3d": 1, "H 1s": 1, "the rest": 4}, "shares_within_0.3_eV_of_the_conduction_band_bottom_percent": {"C 2p": 54, "N 2p": 24, "O 2p": 16, "Ca 3d": 2, "the rest": 3}, "shares_of_the_highest_filled_state_percent": {"O 2p": 68, "C 2p": 19, "N 2p": 7, "Ca 3d": 1, "H 1s": 1, "the rest": 5}, "shares_of_the_lowest_empty_state_percent": {"C 2p": 54, "N 2p": 23, "O 2p": 16, "Ca 3d": 3, "the rest": 3}}, "ground_state": {"method": "r²SCAN+rVV10", "program": "our DFT code", "energy_above_hull_meV_per_atom": 135, "magnetic_order": "none"}, "notes_on_the_results": {"notes": ["What a shell has below the lowest energy that is counted, as in the 2s bands of N, O and F, is left out, so its count can be short. That limit may run through a band here, so the marks and centres of C 2p may depend on it."]}, "run_times": {"this_property": ["Our DFT code, r²SCAN+rVV10 single point with density of states, 2 runs (49 atoms, 48 k-points, 378-point k-mesh for the density of states): 1.9 to 2.1 min each on 16 vCPUs (AMD EPYC).", "Of these, the runs added for the analysis of the shells (methods run: r²SCAN+rVV10) used 34 vCPU-minutes.", "Of these, the runs added for the analysis of the band edges (methods run: r²SCAN+rVV10) used 30 vCPU-minutes.", "A calculation may also rest on runs that weren't added for it."]}}